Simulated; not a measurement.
{"property": "capture of carriers at a defect's level", "host": "monoclinic HfO₂", "formula": "HfO2", "space_group": "P2_1/c", "defect": "N on a site of O next to Sc on a site of Hf", "symbol": "N_O–Sc_Hf", "level": "(0/-1)", "lies_on": "site 1 of O's 2 kinds (4 Hf at a mean 2.20 Å in the crystal)", "method": "Every value is calculated by DFT, and not measured, in our plane-wave PAW DFT code. Each is under its method's name: the screened hybrid HSE06; DD-r²SCAN, which is r²SCAN with a share of 1/ε∞ = 0.22 of unscreened exact exchange; the middle-range hybrid HISS; or plain r²SCAN, whose gap is too narrow. The cell has 144 sites, on r²SCAN's lattice, with one mean-value k-point and smooth cutoffs centred on 510 eV (HSE06 and HISS) and 540 eV (DD-r²SCAN and r²SCAN). Each charge's start came from a search of many sites, shapes and spins in r²SCAN and HSE06, on an earlier build. HSE06 relaxed those starts. To find two states that a downhill path joins, one charge's structure is then given the other charge and relaxed. Each method relaxed both states at those spins, and followed each along the line through the minima, with closed shells kept unpolarised. Lower electronic states were searched for at both minima's structures, and not at the other points. The points take a looser SCF tolerance than the default, which moved a test's energy by under 0.2 meV. Where the carrier leaves its orbital on the defect, the difference of the two curves is extended as a straight line. Levels have Kumagai and Oba's correction (Phys. Rev. B 89, 195205), and count from that method's own band edges. The ions beyond the cell are added, as a second vibration that a point charge displaces, to the relaxation energies, Huang–Rhys factors, light, barriers and cross-sections. Cross-sections follow Alkauskas, Yan and Van de Walle (Phys. Rev. B 90, 075202), on each method's anharmonic curves. All take HSE06's electron–phonon coupling with the bands within 26 meV of the edge, uncorrected for the cell's charge, and a point charge's Sommerfeld factor at HSE06's harmonic mean mass. That analysis is by our own code. There is no spin–orbit coupling, dispersion term, vibrational entropy or narrowing of the gap by vibrations.", "lab_check": {"result": "This kind missed most of the marks that were set before it was compared with measurements. Only its levels passed. The figures are HSE06's, mostly for Si, Ge and GaN, and no gate oxide or silicon nitride was checked.", "levels": "Passed in HSE06 and DD-r²SCAN, and missed in the other two. 55 of 57 were found, and missed by 0.13 eV on average (10% of the gap), and by up to 0.67. DD-r²SCAN's missed by 0.13, HISS's by 0.18 and r²SCAN's by 0.28. Differences within a host missed by 0.14 eV, which is 90% of their mean size, though those over 0.2 eV had the right sign in 93% of pairs. The only three in oxides (Ga₂O₃ and ZnO) were all about 0.4 eV too shallow (34 to 71% of their depth). HSE06's gaps of GaN and AlN are 8% too narrow, and the other hybrids' 5 to 16% too wide. Oxides' gaps may be further off.", "relaxation_energies": "Missed. 20 were too large by 0.17 eV on average (53% of the measured mean), as an offset and not a factor, and the other hybrids' were larger still. In GaN about 0.07 eV of that comes from how the measured ones are defined. Changes within a host were good to 28%, and those over 0.1 eV had the right sign in 96% of pairs. Ten phonon energies were 37% too low, largely as they leave out the ions beyond the cell.", "light": "Missed. All 16 energies were too low, by 0.45 eV on average (17%; DD-r²SCAN's missed by 12% and HISS's by 11%) and by up to 1.3 in ZnO, though changes over 0.2 eV within a host all had the right sign. Ten widths in GaN were within 11% on average, but their order was unreliable.", "cross_sections": "Missed badly. 30 of 44 got a value. The 16 that release under three times their relaxation energy were off by a median factor of 10, and by up to 10⁵. The other 14 were off by a median factor of about 6,000, and by up to 10¹⁰ or more, nearly all too low, as were all 7 at attractive centres.", "barriers": "Missed. The cross-sections' own had a value for only 11, which missed by 0.02 eV on average, or as much as their size. Of the 16 classical barriers on the curves, 8 were under 0.1 eV, and the rest were 0.12 to 2.3 eV. So a high barrier or a small cross-section here doesn't show that the real capture is slow."}, "known_error": "A random sample, of 69 levels of 25 defects, was repeated in HSE06 in a cell about twice as large, at one k-point. In gaps over 2 eV the levels moved by 0.3% of the gap on average, the relaxation energies by 1.5% of their mean and the barriers by 5% of theirs. In narrower gaps those were 1.3%, 7% and 27%, the last mostly in a few cases. Cross-sections typically moved under twofold, but at worst by over 10⁵ (in Ge). By the later, fuller set of those repeats, about one in nine distances between the minima, and one in seven Huang–Rhys factors, moved by 10% or more. Searching 26 crossings in all coordinates changed their barriers by about 20% of their mean, and lowered 5 by over 0.1 eV. In a small cell, VASP's HSE06 repeated 172 sums of the two relaxation energies to 0.3% of their mean in the wider gaps, and to 0.5% in the narrower. In one more it ended in another electronic state, and was 55% higher. A barrier that rests on an extended curve is rough. Searching 61 defects again, with three times the random moves, found a lower state at 7 of their 183 stable charges (4%).", "definitions": "Q is the mass-weighted distance along the straight line from the higher charge's minimum (x = 0) to the lower's (x = 1). A charge's relaxation energy is its energy at the other's structure above its own minimum. Its phonon energy is from the cell's curvature along Q about that minimum, and its Huang–Rhys factor counts the phonons in its relaxation. A barrier on the curves is the least classical energy at which the two states meet, with the carrier at its band's edge. Tunnelling or a crossing off the line can make a real activation energy far lower, and a repulsive centre's field adds to it. Marcus's is (released − λ)²/4λ, for the mean relaxation energy λ, where the two are within twofold. A capture is inverted if it releases more than the final charge's relaxation energy. Light's energies are vertical ones, between the level and that band's edge. They're given where they lie in the gap and both charges keep the carrier on the defect, and don't show that it glows. A width is at half height, for a Gaussian. It takes one vibration along the line for all those in the cell, and so is narrower than they would give wherever soft and stiff ones both take part. A cross-section is for direct capture by many phonons alone, into one final structure, and is the coefficient over √(3kT/m), with the density-of-states mass. It leaves out capture through excited or hydrogen-like states, other vibrations, Auger capture and light, so a real one can be far larger. The carrier is taken to be in its band, though many oxides trap holes by themselves. A host's atom between the sites, with an empty site beside it, has sometimes just swung aside by about 1 Å, with its bonds whole. A small v is a vacancy.", "notes_with_values_in_HSE06_unless_they_name_another_method": ["In this host HSE06 traps a hole with no defect, about 0.11 eV from its band's edge. So a defect binds one only by as much as its level is deeper than that.", "Some of these results are doubtful; see the notes after them."], "band_gap_eV": {"HSE06": 5.72, "DD-r²SCAN": 6.58, "HISS": 6.58, "r²SCAN": 4.59}, "level_above_valence_band_eV": {"HSE06": 1.59, "DD-r²SCAN": 1.75, "HISS": 1.98, "r²SCAN": 0.65}, "distance_between_the_minima_u½Å": {"HSE06": 5.31, "DD-r²SCAN": 5.3, "HISS": 5.34, "r²SCAN": 5.2}, "longest_move_of_an_atom_Å": {"HSE06": 0.74, "DD-r²SCAN": 0.74, "HISS": 0.75, "r²SCAN": 0.72}, "part_of_each_relaxation_energy_from_ions_beyond_the_cell_eV": 0.28, "states": [{"charge": 0, "net_spin_μB": 0, "structure_in_HSE06": "One N lies 0.80 Å from a 4-fold site of O, with 1 O at 1.53 Å and 3 Hf at 2.09 to 2.24 Å. One Sc lies on a 7-fold site of Hf, with 6 O at 1.98 to 2.20 Å. Those two atoms are 3.21 Å apart.", "relaxation_energy_eV": {"HSE06": 1.9, "DD-r²SCAN": 1.87, "HISS": 2.17, "r²SCAN": 1.22}, "phonon_energy_meV": {"HSE06": 66, "DD-r²SCAN": 64, "HISS": 72, "r²SCAN": 57}, "Huang_Rhys_factor": {"HSE06": 28.0, "DD-r²SCAN": 28.0, "HISS": 30.0, "r²SCAN": 20.0}}, {"charge": -1, "net_spin_μB": 1, "structure_in_HSE06": "One N lies on a 4-fold site of O, with 3 Hf at 2.13 to 2.18 Å, 1 Sc at 2.53 Å and 5 O at 2.61 to 2.74 Å. One Sc lies on a 7-fold site of Hf, with 6 O at 2.01 to 2.24 Å and 1 N at 2.53 Å. Those two atoms are 2.53 Å apart.", "relaxation_energy_eV": {"HSE06": 4.1, "DD-r²SCAN": 4.42, "HISS": 4.59, "r²SCAN": 3.93}, "phonon_energy_meV": {"HSE06": 32, "DD-r²SCAN": 33, "HISS": 34, "r²SCAN": 32}, "Huang_Rhys_factor": {"HSE06": 120.0, "DD-r²SCAN": 130.0, "HISS": 130.0, "r²SCAN": 120.0}}], "electron_capture": {"reaction": "N_O–Sc_Hf(0) + e⁻ → N_O–Sc_Hf(-1)", "centre": "neutral", "energy_released_eV": {"HSE06": 4.13, "DD-r²SCAN": 4.83, "HISS": 4.59, "r²SCAN": 3.93}, "barrier_rests_on_an_extended_curve_in": "HSE06, DD-r²SCAN, HISS and r²SCAN", "barrier_on_the_curves_eV": {"HSE06": 0.0, "DD-r²SCAN": 0.01, "HISS": 0.01, "r²SCAN": 0.0}, "emitted_light_eV": {"DD-r²SCAN": 0.41}, "no_cross_section": "No usable electron–phonon coupling was obtained."}, "hole_capture": {"reaction": "N_O–Sc_Hf(-1) + h⁺ → N_O–Sc_Hf(0)", "centre": "attractive", "energy_released_eV": {"HSE06": 1.59, "DD-r²SCAN": 1.75, "HISS": 1.98, "r²SCAN": 0.65}, "barrier_on_the_curves_eV": {"HSE06": 0.05, "DD-r²SCAN": 0.01, "HISS": 0.02}, "absorbed_light_that_frees_the_carrier_eV": {"HSE06": 5.69, "DD-r²SCAN": 6.17, "HISS": 6.57, "r²SCAN": 4.58}, "doubts_on_the_cross_section": "The coupling was taken at a minimum beyond the stretch over which the curves follow one orbital, so it may be another orbital's. A value over 1.4e-14 cm² passes what s-wave scattering allows at 300 K, so it only shows that the capture is very fast.", "direct_multiphonon_cross_section_at_300_K_cm²": {"HSE06": 2.7e-13, "DD-r²SCAN": 8.8e-13, "HISS": 7.1e-13, "r²SCAN": 3e-16}, "its_range_among_the_hybrids_in_decades": 0.5, "in_HSE06": {"coupling_eV_per_u½Å": 0.021, "coupling_taken_at": "N_O–Sc_Hf(0)", "Sommerfeld_factor_at_300_K": 15.0, "coefficient_at_300_K_cm³_per_s": 1.8e-06, "cross_section_cm²": {"150 K": 4.7e-13, "450 K": 2e-13}, "its_activation_energy_near_300_K_eV": -0.02}}, "agreement_between_methods": {"the_level_lies": {"in the gap's lower half": "HSE06, DD-r²SCAN, HISS and r²SCAN"}, "the_lower_barrier_on_the_curves_is": {"neither, within 0.05 eV or both too high": "HSE06, DD-r²SCAN and HISS", "the electron's": "r²SCAN"}, "the_electron's_capture_is": {"inverted": "HSE06, DD-r²SCAN, HISS and r²SCAN"}, "the_hole's_capture_is": {"not inverted": "HSE06, DD-r²SCAN, HISS and r²SCAN"}, "range_of_λ_among_the_hybrids_as_percent_of_its_mean": 12}, "atoms_in_HSE06": {"orbital_that_takes_the_carrier": "By Löwdin's projections at x = 0.43 and one k-point, which can make like atoms differ, it has 54% on N1 (mostly p) and 22% on O1 (mostly p), and 1% on the half of the atoms that is furthest from the defect.", "bonds_and_near_distances_that_change_most_Å_from_0_to_-1": ["O1–N1 1.528 → 2.783", "N1–Sc1 3.208 → 2.534", "Hf5–O1 2.357 → 2.039", "Hf4–O1 2.246 → 2.044", "Hf6–O5 2.365 → 2.229", "Hf5–O11 2.135 → 2.247"], "columns": "atom | place at x = 0, in Å from the defect's middle | move to x = 1, in Å | moments at x = 0 and 1, in μB | Bader charges likewise", "nearest_atoms": ["N1 | 0.86 -0.81 1.08 | -0.38 0.41 -0.29 | 0.00 0.69 | -1.01 -1.33", "Sc1 | -0.86 0.81 -1.08 | 0.03 -0.04 0.06 | 0.00 0.04 | 2.17 2.17", "O1 | 1.78 -1.93 1.57 | 0.41 -0.59 -0.19 | 0.00 0.03 | -0.99 -1.35", "O2 | -2.57 1.81 -1.25 | 0.04 0.02 0.00 | 0.00 0.00 | -1.35 -1.35", "O3 | -1.78 -0.80 -0.17 | -0.13 0.02 -0.03 | 0.00 0.04 | -1.38 -1.35", "O4 | -1.55 0.08 -2.92 | 0.01 -0.01 0.04 | 0.00 0.00 | -1.36 -1.35", "Hf1 | 1.42 -1.85 -0.65 | 0.01 -0.01 0.11 | 0.00 0.02 | 2.69 2.74", "O5 | -0.06 1.99 0.51 | -0.05 0.19 -0.02 | 0.00 0.03 | -1.42 -1.40", "O6 | 0.78 -0.38 -1.92 | 0.02 -0.02 -0.01 | 0.00 0.03 | -1.41 -1.41", "O7 | 0.33 2.32 -2.16 | 0.01 -0.02 0.00 | 0.00 0.00 | -1.41 -1.41", "Hf2 | 1.07 1.12 2.15 | -0.06 0.06 -0.04 | 0.00 0.02 | 2.73 2.72", "Hf3 | -1.19 -1.45 1.71 | -0.01 0.02 -0.03 | 0.00 0.02 | 2.73 2.73", "O8 | -0.10 -0.38 3.39 | 0.03 -0.02 -0.05 | 0.00 0.02 | -1.40 -1.40", "O9 | -0.08 -3.10 0.45 | -0.04 0.06 0.02 | 0.00 0.00 | -1.40 -1.41", "Hf4 | 3.95 -1.37 1.66 | -0.05 -0.07 -0.01 | 0.00 0.00 | 2.76 2.77", "Hf5 | 0.92 -4.06 2.11 | 0.09 0.03 -0.02 | 0.00 0.00 | 2.76 2.77", "Hf6 | -1.20 3.71 1.67 | 0.00 0.02 -0.01 | 0.00 0.00 | 2.77 2.77", "O10 | 2.75 -4.95 2.25 | -0.02 -0.17 0.13 | 0.00 0.00 | -1.38 -1.36", "O11 | -0.06 -5.55 3.29 | -0.02 -0.03 0.02 | 0.00 0.00 | -1.40 -1.41"]}, "curves_in_HSE06": {"columns": "x | Q in u½Å | the cell's energy in eV above its own minimum, of N_O–Sc_Hf(0) | of N_O–Sc_Hf(-1). Brackets mark a point that the curve leaves out, as one charge's electrons are changing their state there or before it, and a dash one that wasn't obtained.", "points": ["-0.31 | -1.66 | 2.678 | –", "-0.25 | -1.33 | 1.457 | –", "-0.18 | -0.96 | 0.623 | –", "-0.14 | -0.74 | 0.332 | (4.540)", "0.00 | 0.00 | 0.000 | (3.818)", "0.14 | 0.76 | 0.176 | 2.898", "0.29 | 1.52 | 0.510 | 1.938", "0.43 | 2.28 | 0.838 | 1.197", "0.57 | 3.03 | 1.097 | 0.662", "0.71 | 3.79 | 1.285 | 0.292", "0.86 | 4.55 | 1.441 | 0.073", "1.00 | 5.31 | 1.612 | 0.000", "1.20 | 6.36 | 1.948 | 0.139", "1.41 | 7.49 | 2.506 | 0.604", "1.62 | 8.62 | (3.316) | 1.409", "1.84 | 9.77 | – | 2.556"]}, "host_crystal": {"primitive_cell_Å": ["5.1136 0.0000 -0.0068", "0.0000 5.1816 0.0000", "-0.8647 0.0000 5.2237"], "supercell_matrix": [[-1, 2, -1], [1, 2, 1], [2, -1, -1]], "nearest_image_Å": 12.4, "means_over_directions_in_r²SCAN": {"optical_permittivity": 4.55, "static_permittivity": 17.6, "mean_longitudinal_optical_phonon_meV": 83}, "masses_of_one_band_and_valley_in_HSE06": {"electron": {"density_of_states": 1.6, "harmonic_mean": 1.3}, "hole": {"density_of_states": 3.1, "harmonic_mean": 2.7}}}, "notes_on_the_results": {"notes_with_values_in_HSE06_unless_they_name_another_method": ["This N_O–Sc_Hf(0) lies 0.61 eV above the lowest that was found at that charge, which lies on site 2 of O's 2 kinds (3 Hf at a mean 2.08 Å in the crystal). The level between the two charges' lowest states, which needs a change of site, is at 2.20 eV from the valence band's edge.", "N_O–Sc_Hf(0) is never the lowest charge (a negative U), by at least 0.07 eV: +1 and -2 are equal at 2.15 eV from the valence band's edge, though their lowest states and its own aren't all on one kind of site.", "At the other charge's structure N_O–Sc_Hf(0) has a lower electronic state than the one whose values are given: by 0.50 eV in HSE06 (net spin 2 μB), 0.69 eV in DD-r²SCAN (net spin 2 μB), 0.75 eV in HISS (net spin 2 μB) and 0.43 eV in r²SCAN (net spin 2 μB).", "N_O–Sc_Hf(-1) is never the lowest charge (a negative U), by at least 0.12 eV: +1 and -2 are equal at 2.15 eV from the valence band's edge, though their lowest states and its own aren't all on one kind of site.", "In HSE06, DD-r²SCAN, HISS and r²SCAN the carrier changes its orbital on the defect between the minima. The curves keep to one orbital, so barriers beyond that change are less sure.", "In HSE06, DD-r²SCAN, HISS and r²SCAN an atom moves by over 0.6 Å, so one straight vibration describes the change only roughly."]}, "run_times": ["HSE06 relaxation and search for lower electronic states in our DFT code, 4 runs (144 atoms): 31 to 53 s each on one H100.", "HSE06 in our DFT code: both charges' relaxations, the points of both curves, and the searches for lower electronic states (144 atoms): 327 s on one H100.", "HSE06 relaxation of the perfect supercell, and band edges in the primitive cell, in our DFT code (144 atoms): 19 s on one H200.", "HSE06 electron–phonon couplings with the band edges in our DFT code (144 atoms): 66 s on one H100.", "DD-r²SCAN in our DFT code: both charges' relaxations, the points of both curves, and the searches for lower electronic states (144 atoms): 393 s on one H100.", "DD-r²SCAN relaxation of the perfect supercell, and band edges in the primitive cell, in our DFT code (144 atoms): 17 s on one H200.", "HISS in our DFT code: both charges' relaxations, the points of both curves, and the searches for lower electronic states (144 atoms): 432 s on one H100.", "HISS relaxation of the perfect supercell, and band edges in the primitive cell, in our DFT code (144 atoms): 49 s on one H200.", "r²SCAN in our DFT code: both charges' relaxations, the points of both curves, and the searches for lower electronic states (144 atoms): 1,763 s on 32 vCPUs (AMD EPYC 9755).", "r²SCAN relaxation of the perfect supercell, and band edges in the primitive cell, in our DFT code (144 atoms): 20 s on 32 vCPUs (AMD EPYC)."]}